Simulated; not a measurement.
{"formula": "Cu4TeS3", "space_group": "Pmn2_1", "property": "electric field gradients and quadrupole couplings", "method": {"name": "r²SCAN", "program": "dft", "known_error": "In our tests on 74 crystals, 83 quadrupole couplings of various elements lay typically 10% from the measured ones, and within 25% four times in five, though small ones can be far off."}, "notes": ["The gradients are for atoms at rest. Vzz is the tensor's principal value of largest size. A coupling is the size of eQVzz/h, for the isotope's tabulated quadrupole moment Q (Stone, IAEA, INDC(NDS)-0833, 2021). A site's number counts its element's sites in the structure's order.", "Spin–orbit coupling is left out, which can move the gradients at and beside Te. In our tests it moved some heavy elements' by next to nothing, and Bi's in Bi₂Se₃ by over half."], "caution": "Some of these results are doubtful; see the notes after them.", "values": {"sites": {"Cu1": {"Vzz_1e21_V_per_m2": 1.14, "asymmetry": 0.62, "Vzz_axis": "at 85° to its shortest bond (to S)", "isotope": "63Cu", "quadrupole_coupling_size_MHz": 6.08, "highest_NQR_line_MHz": 3.23}, "Cu2": {"Vzz_1e21_V_per_m2": 6.73, "asymmetry": 0.28, "Vzz_axis": "at 78° to its shortest bond (to S)", "isotope": "63Cu", "quadrupole_coupling_size_MHz": 35.8, "highest_NQR_line_MHz": 18.1}, "Cu3": {"Vzz_1e21_V_per_m2": 5.02, "asymmetry": 0.55, "Vzz_axis": "at 74° to its shortest bond (to S)", "isotope": "63Cu", "quadrupole_coupling_size_MHz": 26.7, "highest_NQR_line_MHz": 14.0}, "Te": {"Vzz_1e21_V_per_m2": -24.9, "asymmetry": 0.09}, "S1": {"Vzz_1e21_V_per_m2": 3.41, "asymmetry": 0.61, "isotope": "33S", "quadrupole_coupling_size_MHz": 5.71, "highest_NQR_line_MHz": 3.03}, "S2": {"Vzz_1e21_V_per_m2": 2.49, "asymmetry": 0.24, "isotope": "33S", "quadrupole_coupling_size_MHz": 4.18, "highest_NQR_line_MHz": 2.11}}}, "structure": {"cell": {"a": 7.416, "b": 6.344, "c": 6.414}, "sites": [["Cu", "2a", 0, 0.1634, 0], ["Cu", "2a", 0, 0.7925, 0.459], ["Cu", "4b", 0.2234, 0.6483, 0.9584], ["Te", "2a", 0, 0.1621, 0.6078], ["S", "2a", 0, 0.8269, 0.1129], ["S", "4b", 0.2495, 0.3307, 0.1105]], "relaxed_in": "r²SCAN", "starting_structure": "a calculated one from the Alexandria database"}, "ground_state": {"method": "r²SCAN", "program": "dft", "energy_above_hull_meV_per_atom": 36, "magnetic_order": "none"}, "notes_on_the_results": {"notes": ["At Cu1, a coarser mesh of k-points changes the gradient by 8%.", "By Löwdin's projections, Cu1's d orbitals hold 9.63 electrons, and dxy + dx²−y² − (dxz + dyz)/2 − dz² is −0.01, with z along the axis of Vzz; Cu2's d orbitals hold 9.61 electrons, and dxy + dx²−y² − (dxz + dyz)/2 − dz² is +0.02, with z along the axis of Vzz; Cu3's d orbitals hold 9.61 electrons, and dxy + dx²−y² − (dxz + dyz)/2 − dz² is −0.01, with z along the axis of Vzz. These counts move charge from anions to cations, so they compare only between sites with like neighbours, and to about 0.03 electron. A positive imbalance makes Vzz more positive, but uneven p orbitals, which aren't counted, often outweigh it.", "At Te, S1 and S2, a coarser mesh of k-points may change the gradient by up to a quarter, or by 0.04 × 10²¹ V/m² where it is small."]}, "run_times": {"this_property": ["r²SCAN single point with electric field gradients, 2 runs (16 atoms): 23 s (300 k-points) and 42 s (588 k-points) on 16 vCPUs (AMD EPYC).", "r²SCAN single point (16 atoms, 300 k-points): 34 s on 16 vCPUs (AMD EPYC).", "Together these used 26 vCPU-minutes."]}}